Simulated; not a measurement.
{"formula": "Tb4N2Se3", "space_group": "C2/m", "property": "phonon spectrum", "method": {"name": "harmonic phonons by finite displacements in r²SCAN", "program": "Our DFT code for the forces and phonopy 4.13 for the interpolation, with our own scripts for the force constants and sums", "known_error": "In our tests of r²SCAN on insulators without moments, the highest optical frequency at Γ, without any longitudinal shift, was typically 1.3% from the measured one (91 crystals) and the entropy at 298 K 1.2% (62), with nine in ten within about 6 and 4%, but one soft polar mode was 30% too low."}, "notes": ["The force constants are from frozen waves at 6 distinct wavevectors, on a superlattice that is at least 7 Å across.", "The LO–TO splitting is from Born charges and ε∞ found by perturbation theory in our DFT code with r²SCAN.", "The optical frequencies at Γ are without the shift of the longitudinal modes.", "On a superlattice under 10 Å across the displacements may be off by 5% or more, since it has few of the long waves on which they rest.", "The sums over the modes are given whether or not the crystal survives to each temperature, and leave out anharmonicity and thermal expansion.", "The sums also lack the part of the 4f electrons that are held in the core.", "An instability between the calculated wavevectors could be missed, as could a weak one to a uniform strain.", "The Debye temperature is that of a Debye spectrum with the same mean frequency, and can lie far from the usual one, which rests on the sound waves.", "The dispersion's lines are in the reciprocal axes of the conventional cell, and run from Γ up to the wave that doubles the primitive cell. A point with * is interpolated, which is least sure for the lowest branches, and can make a real mode imaginary. At ζ = 0 the longitudinal modes have their shift for that direction. On a superlattice under 10 Å across, a low mode with * can be off by half or more, as one was in our test of HfVGe.", "Wavevectors q are in the reciprocal axes of the conventional cell.", "Our tests of these vibrations against measurement had no crystal with a partly filled 4f shell in the core.", "The remaining notes are on the crystal's structure and ground state.", "Tb is calculated as trivalent, with its 4f electrons held in the core, so their moment and levels are left out. Its PAW file is pslibrary's, regenerated with an added f projector that was set by agreement with VASP.", "The gap in r²SCAN is typically 20 to 30% too narrow, by our tests."], "caution": "The crystal's structure or ground state is in some doubt; see the notes after the results.", "structure": {"cell": {"a": 13.35, "b": 3.936, "c": 10.29, "beta": 129.61}, "sites": [["Tb", "4i", 0.2433, 0, 0.3596], ["Tb", "4i", 0.4422, 0, 0.1516], ["N", "4i", 0.352, 0, 0.6378], ["Se", "2a", 0, 0, 0], ["Se", "4i", 0.166, 0, 0.7721]], "relaxed_in": "r²SCAN", "starting_structure": "a measured one from the Crystallography Open Database"}, "values": {"has_imaginary_modes": false, "highest_frequency_cm-1": 682, "optical_frequencies_at_gamma_cm-1": [70, 73, 79, 83, 96, 104, 112, 117, 146, 147, 152, 155, 157, 169, 176, 187, 189, 194, 338, 397, 402, 471, 574, 653], "highest_longitudinal_frequency_at_gamma_cm-1": 682, "frequencies_at_zone_boundary_cm-1": {"q = (0, 0, 1/2)": [34, 46, 50, 50, 68, 76, 87, 94, 113, 116, 124, 125, 148, 151, 155, 157, 170, 180, 185, 192, 209, 343, 392, 399, 476, 655, 668], "q = (1, 0, 1/2)": [35, 54, 62, 68, 73, 77, 87, 93, 95, 108, 112, 130, 146, 147, 155, 162, 165, 183, 189, 195, 219, 337, 400, 401, 503, 588, 664], "q = (1, 0, 0)": [57, 62, 67, 69, 70, 77, 81, 87, 91, 112, 118, 132, 148, 153, 154, 163, 166, 171, 178, 200, 219, 342, 399, 401, 496, 600, 675], "q = (1/2, 1/2, 0)": [65, 76, 78, 79, 89, 92, 108, 109, 117, 121, 126, 142, 145, 166, 170, 176, 177, 181, 183, 185, 189, 390, 396, 433, 445, 613, 618], "q = (1/2, 1/2, 1/2)": [67, 73, 79, 88, 90, 93, 102, 110, 116, 120, 128, 139, 145, 168, 172, 174, 176, 180, 183, 185, 192, 391, 393, 437, 445, 611, 618]}, "dispersion_cm-1": {"(ζ, 0, 0)": {"ζ = 0": [0, 0, 0, 73, 79, 82, 83, 96, 108, 112, 117, 147, 150, 152, 155, 157, 170, 180, 189, 194, 196, 338, 397, 402, 480, 653, 662], "ζ = 1/2*": [38, 39, 55, 70, 73, 77, 83, 91, 96, 114, 124, 134, 150, 152, 154, 161, 166, 178, 181, 194, 212, 340, 395, 400, 491, 627, 669], "ζ = 1": [57, 62, 67, 69, 70, 77, 81, 87, 91, 112, 118, 132, 148, 153, 154, 163, 166, 171, 178, 200, 219, 342, 399, 401, 496, 600, 675]}, "(0, ζ, 0)": {"ζ = 0": [0, 0, 0, 70, 73, 79, 86, 96, 104, 112, 117, 146, 147, 153, 155, 169, 176, 185, 187, 189, 194, 397, 402, 437, 471, 574, 653], "ζ = 1/2*": [68, 74, 81, 82, 91, 94, 106, 108, 111, 119, 129, 143, 146, 167, 170, 177, 177, 178, 184, 187, 189, 390, 395, 435, 448, 614, 615], "ζ = 1": [57, 62, 67, 69, 70, 77, 81, 87, 91, 112, 118, 132, 148, 153, 154, 163, 166, 171, 178, 200, 219, 342, 399, 401, 496, 600, 675]}, "(0, 0, ζ)": {"ζ = 0": [0, 0, 0, 73, 79, 81, 83, 96, 104, 112, 117, 147, 147, 152, 155, 157, 169, 182, 189, 194, 202, 338, 397, 402, 472, 653, 672], "ζ = 1/4*": [19, 26, 41, 64, 66, 83, 88, 90, 113, 114, 116, 135, 152, 152, 155, 157, 168, 181, 188, 191, 206, 340, 394, 401, 474, 654, 671], "ζ = 1/2": [34, 46, 50, 50, 68, 76, 87, 94, 113, 116, 124, 125, 148, 151, 155, 157, 170, 180, 185, 192, 209, 343, 392, 399, 476, 655, 668]}}, "density_of_states": {"bin_width_cm-1": 40, "percent_of_modes": [1, 15, 20, 15, 25, 1, 0, 0, 1, 4, 6, 3, 1, 0, 1, 4, 2]}, "mean_frequency_cm-1": 207, "mean_frequency_by_element_cm-1": {"Tb": 124, "N": 472, "Se": 139}, "debye_temperature_of_the_mean_frequency_K": 396, "widest_gap_cm-1": 115, "branch_groups": [{"branches": 21, "range_cm-1": [0, 222], "kinetic_energy_percent": {"Tb": 56, "Se": 43}}, {"branches": 4, "range_cm-1": [337, 514], "kinetic_energy_percent": {"N": 96}}, {"branches": 2, "range_cm-1": [574, 682], "kinetic_energy_percent": {"N": 97}}], "zero_point_energy_meV_per_atom": 38.4, "vibrational_free_energy_meV_per_atom": {"50 K": 38, "100 K": 34, "200 K": 14, "298 K": -15, "600 K": -146, "1000 K": -378}, "vibrational_entropy_J_per_K_mol_atoms": {"50 K": 4.0, "100 K": 12.0, "200 K": 24.3, "298 K": 32.8, "600 K": 49.2, "1000 K": 61.7}, "isochoric_heat_capacity_J_per_K_mol_atoms": {"50 K": 7.9, "100 K": 15.0, "200 K": 20.2, "298 K": 22.3, "600 K": 24.2, "1000 K": 24.7}, "isochoric_specific_heat_at_298_K_J_per_g_K": 0.223, "mean_on_site_force_constant_N_per_m": {"Tb": 181, "N": 197, "Se": 101}, "rms_displacement_along_one_axis_at_298_K_Å": {"Tb": 0.075, "N": 0.081, "Se": 0.093}, "rms_displacement_along_one_axis_at_0_K_Å": {"Tb": 0.032, "N": 0.055, "Se": 0.043}, "rms_displacement_by_axis_at_298_K_Å": {"Tb": {"a": 0.078, "b": 0.072, "c": 0.075}, "N": {"a": 0.088, "b": 0.078, "c": 0.082}, "Se": {"a": 0.085, "b": 0.077, "c": 0.088}}}, "ground_state": {"method": "r²SCAN", "program": "our DFT code", "energy_above_hull_meV_per_atom": 0, "magnetic_order_without_4f_moments": "none"}, "notes_on_the_results": {"notes": ["The zone's boundary is listed only where a wave doubles the cell. The softest mode there has 62% of its kinetic energy on Tb and 37% on Se, and moves the atoms mostly along a. Se moves furthest.", "The remaining notes are on the crystal's structure and ground state.", "Learned potentials relaxed some other structures of this formula and put them higher, and DFT didn't calculate them, so one may still be lower."]}, "run_times": {"this_property": ["Our DFT code, r²SCAN single point, 21 runs (9 atoms, 128 k-points): 25 to 36 s each on 4 vCPUs (AMD EPYC), summing to 11 min.", "Our DFT code, r²SCAN single point, 60 runs (18 atoms, 64 k-points): 19 to 37 s each on 16 vCPUs (AMD EPYC), summing to 26 min.", "Our DFT code, r²SCAN DFPT permittivity and Born charges with their ground state (9 atoms, 81 k-points, 160-point k-mesh for the field's response in a reduced basis, 576-point k-mesh for the sum of the electric susceptibility): 2.4 min on 16 vCPUs (AMD EPYC).", "phonopy, phonon spectrum and thermal properties from given force constants (9 atoms): 4 s on 4 vCPUs (AMD EPYC).", "phonopy, phonon density of states from given force constants (9 atoms): 2 s on 4 vCPUs (AMD EPYC).", "phonopy, phonon dispersion from given force constants (9 atoms): 2 s on 4 vCPUs (AMD EPYC).", "Together these used 8.3 vCPU-hours."]}}